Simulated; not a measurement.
{"formula": "InAlP2", "space_group": "P-4m2", "property": "a dopant's or impurity's charge states, levels and formation energy", "of": {"defect": "As on In's site"}, "series": ["Guests on In's site in InAlP2 (P-4m2)", "As on In's site in different crystals"], "results": {"r²SCAN": {"method": {"name": "r²SCAN supercell at one k-point, searched from several starting structures in PBEsol, corrected for its size, and set against HSE06's band edges, with the energies of the states that are stable or nearly so from a larger supercell of 96 atoms", "program": "VASP 6.6.1 for the supercells and the alignment of the band edges, and our DFT code for the host's permittivities, gap in HSE06 and competing phases, with our own scripts for the search, the relaxations and the size correction", "known_error": "As it's run here, against 16 measured levels of s and p elements on a site (12 in Si or Ge), this method was 0.09 eV off on average, or 7% of the gap (34% at worst), where guessing mid-gap is 31% off. That passed our mark. It gave no value for 2 more. The tests of the method as it's run here weren't blind: the calculation, and our rules for which values count, were refined after results on those cases had been seen, though nothing was fitted to them. Formation energies were checked only for 8 interstitial 3d metals in Si, and were 0.43 eV (16%) from measured ones on average, and mostly too low.", "formation_energies": "They are VASP's, all raised by 0.01 eV, which is our DFT code's difference from it on single points at a charge of 0, each with its own elements. That is because VASP's PAW files here are lighter."}, "values": {"host_band_gap_in_HSE06_eV": 2.27, "stable_charges": [2, 1, 0, -1, -2], "transition_levels": [{"charges": "+2/+1", "above_valence_band_eV": 0.63, "below_conduction_band_eV": 1.64}, {"charges": "+1/0", "above_valence_band_eV": 1.06, "below_conduction_band_eV": 1.21}, {"charges": "0/-1", "above_valence_band_eV": 2.12, "below_conduction_band_eV": 0.15}, {"charges": "-1/-2", "above_valence_band_eV": 2.19, "below_conduction_band_eV": 0.07}], "formation_energy_with_fermi_level_at_valence_band_top_eV": {"+2": -0.09, "+1": 0.53, "0": 1.59, "-1": 3.71, "-2": 5.91}, "formation_energy_with_fermi_level_in_mid_gap_eV": 1.59, "growth_for_these_energies": {"favours_the_defect": "most", "chemical_potentials_from_elements_at_0_K_eV": {"As": -0.02, "In": -0.76}, "in_equilibrium_with": ["the phases into which the crystal would decompose, in its place", "elemental P", "solid InP from the Materials Project", "solid InAs from the Materials Project"]}, "unpaired_electrons": {"+2": 0, "+1": 1, "0": 0, "-1": 1, "-2": 0}, "capture_of_a_carrier": {"charge_before": 1, "captures": "electron", "zero_phonon_line_eV": 1.21, "relaxation_energy_eV": 0.22, "mean_phonon_energy_meV": 38, "huang_rhys_factor": 5.7, "classical_barrier_to_nonradiative_capture_eV": 1.11, "emission_peak_if_radiative_eV": 0.99, "emission_width_at_300_K_eV": 0.27}}, "bader_charges": {"method": "Bader's partition of r²SCAN's density in our DFT code, on VASP's structures and spins, in units of e. They are usually much smaller than formal charges.", "by_the_cell's_charge": {"+2": {"guest": 0.29, "atom_that_it_replaces": 0.97, "nearest_neighbours": [{"element": "P", "count": 4, "mean_charge": -1.14, "in_the_perfect_crystal": -1.58}]}, "+1": {"guest": 0.35, "atom_that_it_replaces": 0.97, "nearest_neighbours": [{"element": "P", "count": 4, "mean_charge": -1.29, "in_the_perfect_crystal": -1.58}]}, "0": {"guest": 0.39, "atom_that_it_replaces": 0.97, "nearest_neighbours": [{"element": "P", "count": 4, "mean_charge": -1.43, "in_the_perfect_crystal": -1.58}]}, "−1": {"guest": 0.22, "atom_that_it_replaces": 0.97, "nearest_neighbours": [{"element": "P", "count": 4, "mean_charge": -1.51, "in_the_perfect_crystal": -1.58}]}, "−2": {"guest": -0.02, "atom_that_it_replaces": 0.97, "nearest_neighbours": [{"element": "P", "count": 3, "mean_charge": -1.54, "in_the_perfect_crystal": -1.58}]}}}, "second_code": {"method": "Our DFT code repeated the stable states in r²SCAN as single points on VASP's structures and spins, with its own PAW files and its own energies of the elements. It then searched each for a lower electronic state, with the spin free and the atoms held. The structures, the band edges, any change in a larger supercell and any hydrogen-like estimate are taken from the first calculation, so those aren't checked.", "levels_above_valence_band": {"(+2/+1)": {"VASP_eV": 0.63, "dft_eV": 0.65, "difference_as_percent_of_the_gap": 1.0}, "(+1/0)": {"VASP_eV": 1.06, "dft_eV": 1.07, "difference_as_percent_of_the_gap": 0.4}, "(0/−1)": {"VASP_eV": 2.12, "dft_eV": 2.12, "difference_as_percent_of_the_gap": -0.2}, "(−1/−2)": {"VASP_eV": 2.19, "dft_eV": 2.19, "difference_as_percent_of_the_gap": -0.3}}, "formation_energy_from_the_elements_in_mid_gap": {"VASP_eV": 2.32, "dft_eV": 2.33, "difference_as_percent": 0.5}, "search_by_charge": {"+2": "It found no state more than 0.05 eV lower.", "+1": "It found no state more than 0.05 eV lower.", "0": "It found no state more than 0.05 eV lower.", "−1": "It found no state more than 0.05 eV lower.", "−2": "It found no state more than 0.05 eV lower."}}, "g0w0": {"method": "Our DFT code ran G₀W₀ from r²SCAN, without spin–orbit coupling, on the host's own cell, with a k-mesh of 4×4×3, and on the defect's closed shells, with the supercell's 48 sites and one k-point. A closed shell's quasiparticle gives the level with the atoms held, and our own code corrects that for the cell's size, taking its charge as a point. VASP's energy of the relaxation that follows is added where an electron leaves, and subtracted where one arrives. A level that takes several electrons at once is the mean of its steps. These levels weren't converged in the cell's size or checked against measurements, and a d or f level can depend strongly on the functional from which G₀W₀ starts.", "host's_gap_eV": 2.49, "levels": {"(+2/+1)": {"r²SCAN's_level_as_percent_of_HSE06's_gap": 28, "G₀W₀'s_level_above_its_valence_band_eV": 0.78, "as_percent_of_its_gap": 31, "steps": [{"from_charge": 2, "to_charge": 1, "G₀W₀'s_level_with_the_atoms_held_eV": 1.01, "r²SCAN's_relaxation_energy_eV": 0.27, "change_in_a_larger_supercell_eV": 0.04}]}, "(+1/0)": {"r²SCAN's_level_as_percent_of_HSE06's_gap": 47, "G₀W₀'s_level_above_its_valence_band_eV": 1.18, "as_percent_of_its_gap": 48, "steps": [{"from_charge": 0, "to_charge": 1, "G₀W₀'s_level_with_the_atoms_held_eV": 0.96, "r²SCAN's_relaxation_energy_eV": 0.2, "change_in_a_larger_supercell_eV": 0.03}]}, "(0/−1)": {"r²SCAN's_level_as_percent_of_HSE06's_gap": 94, "G₀W₀'s_level_above_its_valence_band_eV": 2.28, "as_percent_of_its_gap": 92, "steps": [{"from_charge": 0, "to_charge": -1, "G₀W₀'s_level_with_the_atoms_held_eV": 2.66, "r²SCAN's_relaxation_energy_eV": 0.32, "change_in_a_larger_supercell_eV": -0.06}]}, "(−1/−2)": {"r²SCAN's_level_as_percent_of_HSE06's_gap": 97, "G₀W₀'s_level_above_its_valence_band_eV": 2.39, "as_percent_of_its_gap": 96, "steps": [{"from_charge": -2, "to_charge": -1, "G₀W₀'s_level_with_the_atoms_held_eV": 2.22, "r²SCAN's_relaxation_energy_eV": 0.2, "change_in_a_larger_supercell_eV": -0.02}]}}}}, "HSE06": {"method": {"name": "HSE06 supercell at one k-point, with the atoms relaxed from where r²SCAN left them after a search in PBEsol, and corrected for its size, with r²SCAN's changes of energy in a larger supercell of 96 atoms", "program": "Our DFT code, after the semilocal runs in VASP 6.6.1, with our own scripts for the search, the relaxations and the size correction", "known_error": "As it's run here, against 18 measured levels of s and p elements on a site (13 in Si or Ge), this method was 0.08 eV off on average, or 9% of the gap (36% at worst), and mostly too high, where guessing mid-gap is 32% off. That passed our mark. The tests of the method as it's run here weren't blind: the calculation, and our rules for which values count, were refined after results on those cases had been seen, though nothing was fitted to them."}, "values": {"host_band_gap_eV": 2.27, "stable_charges": [2, 1, 0, -1, -2], "transition_levels": [{"charges": "+2/+1", "above_valence_band_eV": 0.72, "below_conduction_band_eV": 1.55}, {"charges": "+1/0", "above_valence_band_eV": 1.09, "below_conduction_band_eV": 1.18}, {"charges": "0/-1", "above_valence_band_eV": 2.12, "below_conduction_band_eV": 0.15}, {"charges": "-1/-2", "above_valence_band_eV": 2.13, "below_conduction_band_eV": 0.13}], "capture_of_a_carrier": {"charge_before": 1, "captures": "electron", "zero_phonon_line_eV": 1.18, "relaxation_energy_eV": 0.22, "mean_phonon_energy_meV": 38, "huang_rhys_factor": 5.6, "classical_barrier_to_nonradiative_capture_eV": 1.08, "emission_peak_if_radiative_eV": 0.96, "emission_width_at_300_K_eV": 0.27}}}, "DD-RSH-CAM": {"method": {"name": "DD-RSH-CAM supercell at one k-point, with the atoms relaxed from where r²SCAN left them after a search in PBEsol, and corrected for its size, with r²SCAN's changes of energy in a larger supercell of 96 atoms", "program": "Our DFT code, after the semilocal runs in VASP 6.6.1, with our own scripts for the search, the relaxations and the size correction", "known_error": "As it's run here, against 16 measured levels of s and p elements on a site (13 in Si or Ge), this method was 0.10 eV off on average, or 10% of the gap (42% at worst), and mostly too high, where guessing mid-gap is 31% off. That passed our mark. It gave no value for 2 more. The tests of the method as it's run here weren't blind: the calculation, and our rules for which values count, were refined after results on those cases had been seen, though nothing was fitted to them."}, "values": {"host_band_gap_eV": 2.38, "stable_charges": [2, 1, 0, -1, -2], "transition_levels": [{"charges": "+2/+1", "above_valence_band_eV": 0.83, "below_conduction_band_eV": 1.54}, {"charges": "+1/0", "above_valence_band_eV": 1.19, "below_conduction_band_eV": 1.18}, {"charges": "0/-1", "above_valence_band_eV": 2.19, "below_conduction_band_eV": 0.19}, {"charges": "-1/-2", "above_valence_band_eV": 2.2, "below_conduction_band_eV": 0.18}], "capture_of_a_carrier": {"charge_before": 0, "captures": "hole", "zero_phonon_line_eV": 1.19, "relaxation_energy_eV": 0.22, "mean_phonon_energy_meV": 38, "huang_rhys_factor": 5.7, "classical_barrier_to_nonradiative_capture_eV": 1.11, "emission_peak_if_radiative_eV": 0.98, "emission_width_at_300_K_eV": 0.27}}}}, "agreement": "The functionals r²SCAN, HSE06 and DD-RSH-CAM agree that this defect can turn positive (a donor level) or negative (an acceptor level), and that it is stable at a charge of +2, +1, 0, −1 and −2. A level counts here however deep it is, and needn't dope the crystal. Of the levels that can be compared, (+2/+1) differs most: r²SCAN, HSE06 and DD-RSH-CAM put it 28%, 32% and 35% of the way up their gaps, and differ by 7% of the gap. These results aren't independent: the hybrids start from r²SCAN's structures and spins, or from each other's, and try no other charge, and r²SCAN takes HSE06's band edges.", "formation_energy_from_the_elements_in_mid_gap": {"about": "The guest comes from its element at 0 K, and any atom that it replaces returns to its own, so no compound limits their chemical potentials. The Fermi level is in the middle of HSE06's gap, and each method has its own lowest charge there. The elements have r²SCAN's structures and magnetic orders in each method, but for weak moments and moves worth under 0.05 eV, and any change that r²SCAN found in a larger supercell is added in each. Unless it's noted otherwise, the r²SCAN and rev-vdW-DF2 values are VASP's, shifted by our DFT code's difference from it on single points in r²SCAN. The HSE06 value comes from the same code and supercells as its levels, with no dispersion forces. The rev-vdW-DF2 value comes from single points in VASP on r²SCAN's structures and spins, at each charge within 0.5 eV of the lowest in r²SCAN. HSE06's and rev-vdW-DF2's formation energies haven't been checked against measurements.", "r²SCAN": {"program": "VASP, shifted towards our DFT code", "charge": 0, "energy_eV": 2.33}, "HSE06": {"program": "our DFT code", "charge": 0, "energy_eV": 2.33, "by_charge_with_fermi_level_at_valence_band_top_eV": {"+2": 0.53, "+1": 1.25, "0": 2.33, "−1": 4.45, "−2": 6.58}}, "rev-vdW-DF2": {"program": "VASP, shifted towards our DFT code", "charge": 0, "energy_eV": 1.71}, "agreement": {"on_the_sign": "they agree", "spread_eV": 0.62, "spread_as_percent_of_the_mean_size": 29}}, "explaining_quantities": {"about": "These are for the first supercell, and the charges that came out stable, except those whose energy is only an estimate. Each functional relaxes from the last one's structure, and stops once it's predicted to gain under 8 meV more (16 in r²SCAN, after its first step), so distances may be a few hundredths of an Å off its own minimum, or still the last one's. One k-point can split bonds that should be equal, by as much as 6% for a soft centre in a narrow gap, and so a splitting of that size doesn't show a real distortion. A guest's move off its site may be false too. Orbitals are Kohn–Sham ones at the supercell's one k-point, which misses the band edges, and count from that functional's own valence-band top with no correction for the cell's charge, so they aren't transition levels. The nearest atoms needn't all be bonded.", "host_band_edges_on_r²SCAN's_structure_with_the_mean_potentials_aligned": {"r²SCAN": {"valence_band_top_eV": 0.0, "conduction_band_bottom_eV": 1.92}, "HSE06": {"valence_band_top_eV": -0.27, "conduction_band_bottom_eV": 2.0}}, "host_static_permittivity_in_r²SCAN_principal_values": [10.9, 10.9, 11.0], "r²SCAN": {"moments_and_shares": "within VASP's atomic spheres", "nearest_atoms_of_the_replaced_atom_Å": {"P": [2.54, 2.54, 2.54, 2.54]}, "by_charge": {"+2": {"nearest_atoms_Å": {"P": [2.37, 2.37, 2.38, 2.38]}, "guest_off_its_site_Å": 0.01, "largest_move_of_a_host_atom_Å": 0.17, "the_cell's_moment_μB": 0, "highest_filled_orbital": {"eV": -0.45, "percent_on_the_guest": 0}, "lowest_empty_orbital": {"eV": 0.9, "percent_on_the_guest": 24}}, "+1": {"nearest_atoms_Å": {"P": [2.46, 2.46, 2.47, 2.47]}, "guest_off_its_site_Å": 0.01, "largest_move_of_a_host_atom_Å": 0.09, "the_cell's_moment_μB": 1, "moment_on_the_guest_μB": 0.08, "highest_filled_orbital": {"eV": 0.61, "percent_on_the_guest": 22}, "lowest_empty_orbital": {"eV": 1.03, "percent_on_the_guest": 23}}, "0": {"nearest_atoms_Å": {"P": [2.52, 2.53, 2.54, 2.54]}, "guest_off_its_site_Å": 0.02, "largest_move_of_a_host_atom_Å": 0.05, "the_cell's_moment_μB": 0, "highest_filled_orbital": {"eV": 0.82, "percent_on_the_guest": 21}, "lowest_empty_orbital": {"eV": 2.1, "percent_on_the_guest": 11}}, "-1": {"nearest_atoms_Å": {"P": [2.45, 2.47, 2.61, 2.84]}, "guest_off_its_site_Å": 0.51, "largest_move_of_a_host_atom_Å": 0.22, "the_cell's_moment_μB": 1, "moment_on_the_guest_μB": 0.23, "highest_filled_orbital": {"eV": 1.3, "percent_on_the_guest": 42}, "lowest_empty_orbital": {"eV": 1.95, "percent_on_the_guest": 35}}, "-2": {"nearest_atoms_Å": {"P": [2.4, 2.41, 2.71, 3.18]}, "guest_off_its_site_Å": 0.86, "largest_move_of_a_host_atom_Å": 0.23, "the_cell's_moment_μB": 0, "highest_filled_orbital": {"eV": 1.42, "percent_on_the_guest": 44}, "lowest_empty_orbital": {"eV": 2.29, "percent_on_the_guest": 7}}}}, "HSE06": {"moments_and_shares": "Hirshfeld's and Voronoi's, in our DFT code", "nearest_atoms_of_the_replaced_atom_Å": {"P": [2.54, 2.54, 2.54, 2.54]}, "by_charge": {"+2": {"nearest_atoms_Å": {"P": [2.37, 2.37, 2.37, 2.37]}, "guest_off_its_site_Å": 0.01, "largest_move_of_a_host_atom_Å": 0.19, "the_cell's_moment_μB": 0, "highest_filled_orbital": {"eV": -0.48, "percent_on_the_guest": 0}, "lowest_empty_orbital": {"eV": 1.43, "percent_on_the_guest": 13}}, "+1": {"nearest_atoms_Å": {"P": [2.45, 2.45, 2.46, 2.46]}, "guest_off_its_site_Å": 0.0, "largest_move_of_a_host_atom_Å": 0.09, "the_cell's_moment_μB": 1, "moment_on_the_guest_μB": 0.09, "highest_filled_orbital": {"eV": 0.77, "percent_on_the_guest": 13}, "lowest_empty_orbital": {"eV": 1.49, "percent_on_the_guest": 12}}, "0": {"nearest_atoms_Å": {"P": [2.51, 2.52, 2.53, 2.53]}, "guest_off_its_site_Å": 0.02, "largest_move_of_a_host_atom_Å": 0.05, "the_cell's_moment_μB": 0, "highest_filled_orbital": {"eV": 0.92, "percent_on_the_guest": 12}, "lowest_empty_orbital": {"eV": 2.48, "percent_on_the_guest": 7}}, "-1": {"nearest_atoms_Å": {"P": [2.44, 2.45, 2.62, 2.86]}, "guest_off_its_site_Å": 0.53, "largest_move_of_a_host_atom_Å": 0.22, "the_cell's_moment_μB": 1, "moment_on_the_guest_μB": 0.41, "highest_filled_orbital": {"eV": 1.26, "percent_on_the_guest": 33}, "lowest_empty_orbital": {"eV": 2.29, "percent_on_the_guest": 26}}, "-2": {"nearest_atoms_Å": {"P": [2.39, 2.4, 2.72, 3.19]}, "guest_off_its_site_Å": 0.89, "largest_move_of_a_host_atom_Å": 0.25, "the_cell's_moment_μB": 0, "highest_filled_orbital": {"eV": 1.43, "percent_on_the_guest": 32}, "lowest_empty_orbital": {"eV": 2.68, "percent_on_the_guest": 4}}}}, "DD-RSH-CAM": {"moments_and_shares": "Hirshfeld's and Voronoi's, in our DFT code", "nearest_atoms_of_the_replaced_atom_Å": {"P": [2.54, 2.54, 2.54, 2.54]}, "by_charge": {"+2": {"nearest_atoms_Å": {"P": [2.36, 2.37, 2.37, 2.37]}, "guest_off_its_site_Å": 0.02, "largest_move_of_a_host_atom_Å": 0.19, "the_cell's_moment_μB": 0, "highest_filled_orbital": {"eV": -0.47, "percent_on_the_guest": 0}, "lowest_empty_orbital": {"eV": 1.62, "percent_on_the_guest": 13}}, "+1": {"nearest_atoms_Å": {"P": [2.44, 2.45, 2.45, 2.45]}, "guest_off_its_site_Å": 0.0, "largest_move_of_a_host_atom_Å": 0.1, "the_cell's_moment_μB": 1, "moment_on_the_guest_μB": 0.1, "highest_filled_orbital": {"eV": 0.8, "percent_on_the_guest": 12}, "lowest_empty_orbital": {"eV": 1.67, "percent_on_the_guest": 12}}, "0": {"nearest_atoms_Å": {"P": [2.51, 2.51, 2.52, 2.53]}, "guest_off_its_site_Å": 0.02, "largest_move_of_a_host_atom_Å": 0.06, "the_cell's_moment_μB": 0, "highest_filled_orbital": {"eV": 0.94, "percent_on_the_guest": 12}, "lowest_empty_orbital": {"eV": 2.6, "percent_on_the_guest": 7}}, "-1": {"nearest_atoms_Å": {"P": [2.43, 2.45, 2.61, 2.84]}, "guest_off_its_site_Å": 0.53, "largest_move_of_a_host_atom_Å": 0.24, "the_cell's_moment_μB": 1, "moment_on_the_guest_μB": 0.4, "highest_filled_orbital": {"eV": 1.26, "percent_on_the_guest": 32}, "lowest_empty_orbital": {"eV": 2.42, "percent_on_the_guest": 25}}, "-2": {"nearest_atoms_Å": {"P": [2.39, 2.39, 2.71, 3.16]}, "guest_off_its_site_Å": 0.88, "largest_move_of_a_host_atom_Å": 0.27, "the_cell's_moment_μB": 0, "highest_filled_orbital": {"eV": 1.42, "percent_on_the_guest": 30}, "lowest_empty_orbital": {"eV": 2.81, "percent_on_the_guest": 4}}}}}, "structure": {"host": {"relaxed_in": "r²SCAN", "relaxed_by": "our DFT code", "cell": {"a": 4.016, "c": 5.694}, "sites": [["In", "1a", 0, 0, 0], ["Al", "1c", 0.5, 0.5, 0.5], ["P", "2g", 0, 0.5, 0.2724]], "starting_structure": "a calculated one, made by putting other elements into a structure from the Materials Project or the Crystallography Open Database and relaxing it with the learned potential PET-OMat"}, "defect_in_r²SCAN": {"supercell_vectors_Å": [[-4.016, -8.033, -5.694], [4.016, -8.033, 5.694], [-8.033, 4.016, 5.694]], "the_16_nearest_atoms_from_the_guest_by_charge_Å": {"+2": [["P", 0.0, -1.9, 1.42], ["P", 1.9, 0.01, -1.43], ["P", -0.02, 1.9, 1.43], ["P", -1.9, 0.01, -1.43], ["Al", 1.94, -2.04, -2.82], ["Al", 2.05, 1.94, 2.83], ["Al", -2.04, -1.97, 2.83], ["Al", -1.95, 2.06, -2.83], ["Al", 2.06, -1.95, 2.83], ["Al", 1.98, 2.06, -2.82], ["Al", -1.96, -2.05, -2.84], ["Al", -2.06, 1.96, 2.85], ["In", -4.04, 0.02, 0.09], ["In", 4.05, -0.02, 0.04], ["In", 0.0, -4.06, -0.06], ["In", 0.02, 4.07, -0.04]], "+1": [["P", -1.95, 0.01, -1.5], ["P", 1.94, 0.01, -1.51], ["P", -0.03, 1.97, 1.49], ["P", -0.02, -1.97, 1.49], ["Al", 2.01, 1.97, 2.83], ["Al", 1.96, -2.02, -2.84], ["Al", 2.02, -1.98, 2.83], ["In", 4.01, -0.01, 0.01], ["Al", -1.97, 2.04, -2.84], ["Al", -1.98, -2.03, -2.84], ["Al", -2.04, -1.99, 2.83], ["Al", 1.98, 2.04, -2.84], ["In", -4.02, 0.01, 0.04], ["Al", -2.05, 1.98, 2.84], ["In", -0.01, -4.04, -0.03], ["In", 0.01, 4.05, -0.03]], "0": [["P", -1.98, 0.0, -1.56], ["P", 1.96, 0.0, -1.59], ["P", -0.03, -2.01, 1.55], ["P", -0.04, 2.01, 1.55], ["In", 3.97, 0.0, -0.01], ["In", -4.0, 0.0, 0.0], ["Al", 1.98, 2.0, 2.84], ["Al", 1.98, -2.0, 2.84], ["In", -0.02, -4.01, -0.01], ["In", 0.0, 4.01, -0.01], ["Al", -2.0, 2.01, -2.85], ["Al", -2.0, -2.01, -2.85], ["Al", 1.98, -2.01, -2.87], ["Al", 1.98, 2.02, -2.87], ["Al", -2.03, -2.01, 2.84], ["Al", -2.04, 2.0, 2.85]], "-1": [["P", -0.43, -2.03, 1.31], ["P", -0.43, 2.04, 1.32], ["P", 1.63, -0.02, -2.04], ["P", -2.2, -0.02, -1.8], ["In", 3.53, 0.0, -0.36], ["Al", 1.6, 2.02, 2.54], ["Al", 1.6, -2.02, 2.54], ["In", -0.38, 3.98, -0.31], ["In", -0.4, -3.99, -0.31], ["Al", -2.45, -2.02, 2.55], ["Al", -2.45, 2.03, 2.55], ["Al", 1.63, 1.99, -3.23], ["Al", 1.61, -2.02, -3.24], ["P", 1.62, 0.0, 3.82], ["P", 3.59, 2.0, 1.21], ["P", 3.59, -2.0, 1.22]], "-2": [["P", -2.0, -0.68, -1.13], ["P", 1.97, -0.73, -1.17], ["P", -0.07, 1.43, 2.3], ["P", -0.04, -2.45, 2.03], ["Al", 1.9, 1.32, -2.3], ["In", -0.05, 3.24, 0.57], ["Al", -2.03, 1.36, -2.3], ["P", -0.06, 1.35, -3.64], ["In", 3.84, -0.67, 0.57], ["P", 1.96, 3.33, -1.01], ["In", -3.93, -0.69, 0.54], ["P", -2.05, 3.36, -0.99], ["Al", -2.05, -2.71, -2.33], ["Al", 1.98, -2.75, -2.36], ["Al", 1.93, 1.38, 3.48], ["Al", -2.04, 1.39, 3.48]]}}}, "notes": {"on all the methods": ["Charges from +2 to −2 were calculated, in a supercell of 48 atoms whose images lie 10.6 Å apart. There, at one mean-value k-point, away from Γ, VASP relaxed 61 defect structures with PBEsol, and then, with r²SCAN, the best at each charge that the defect held. A relaxation stops, often at its first step in the second functional, once it is predicted to gain under 4 meV more in the first or 8 meV in the second (16 after its first step), and that gain is counted. One that runs out of steps may have up to 50 meV left. The size correction (after Kumagai and Oba) uses a static permittivity of 10.9 to 11.0 by axis. Of the structures in PBEsol, 36 began from random distortions, at charges of +2, +1, 0, −1 and −2. Where PBEsol left other forms near the best there, the lowest few were relaxed in r²SCAN too. Last, six in PBEsol began from the best structure of a nearby charge. That stage found no clearly lower state that is counted.", "That near the conduction-band bottom, and at so high a charge, (−1/−2) may not lie in the gap at all, given the error of the correction for the cell's size.", "Only the nearest neighbours are listed, so longer bonds may be left out.", "Every value leaves out spin–orbit coupling, which in r²SCAN narrows the host's gap by 0.05 eV (3%).", "The host was relaxed with its symmetry kept. On a coarser k-mesh that both codes took, VASP's gap with the supercell's PAW files differs from our DFT code's in HSE06 by +0.003 eV (+0.1%), and in DD-RSH-CAM by +0.011 eV (+0.5%).", "DD-RSH-CAM's share of exact exchange comes from the electronic permittivity in r²SCAN, and wasn't made self-consistent. Fitted to the screening in the random-phase approximation on r²SCAN's bands, its inverse range is 1.22 Å⁻¹.", "The search can still miss a lower structure. In 91 settled defects of a random sample, twelve further random starting structures at each charge that they held lowered the least energy at some Fermi level by over 0.1 eV in 11, in r²SCAN's first supercell. The median of those falls was 0.4 eV (17% of the gap), and the largest 1.9 eV. Counting unstable charges too, 27 of 424 states fell by over 0.1 eV. This record's values include no such further random structures.", "To scale any error here, 0.1 eV is 4.4% of this crystal's gap in HSE06. The tests and other runs of ours that the methods' notes cite mostly used earlier builds of the programs."], "on r²SCAN": ["Aligned by the mean electrostatic potential, HSE06's valence-band top lies 0.27 eV below r²SCAN's, and its conduction-band bottom 0.08 eV above r²SCAN's, whose gap is 1.92 eV with the supercell's settings. Unless it is said below, a deep level stays put while those edges move, so its depth changes by that edge's shift.", "With r²SCAN, VASP also relaxed the states that are stable or nearly so in a larger supercell, of 96 atoms whose images lie 13.9 Å apart, and corrected them likewise. That changed their energies by −0.05 eV at +2, −0.01 eV at +1, +0.02 eV at 0, −0.05 eV at −1 and −0.07 eV at −2. The results include those changes, while the structures and the relaxation that follows a capture are the first cell's. Any other charge takes the change of the nearest one that was repeated. Counting from the valence-band top, the first cell alone gave (+2/+1) at 0.59 eV; (+1/0) at 1.03 eV; (0/−1) at 2.18 eV; (−1/−2) at 2.22 eV.", "At a charge of +2, it has 4 P at 2.38 Å, where In had 4 P at 2.54 Å. At a charge of +1, with one unpaired electron and 83% of the atoms' spin on four P and one As, it has 4 P at 2.46 Å, where In had 4 P at 2.54 Å. At a charge of 0, it has 4 P at 2.53 Å, where In had 4 P at 2.54 Å. At a charge of −1, with one unpaired electron and 77% of the atoms' spin on one As and one P, it has 4 P at 2.45 to 2.84 Å, where In had 4 P at 2.54 Å, and lies 0.5 Å off the site. At a charge of −2, it has 3 P at 2.40 to 2.71 Å, where In had 4 P at 2.54 Å (of which 1 P is now 3.18 Å away), and lies 0.9 Å off the site.", "These energies put the crystal 14 meV per atom above its competing phases of other formulas, which is within the functional's error, so it is taken as level with them, which narrows the chemical potentials' range or fixes them.", "At a charge of +1 the defect can capture an electron from the conduction-band bottom, which frees 1.21 eV. The atoms then move, by 1.5 amu^½ Å in mass-weighted distance, and give 0.22 eV to phonons, so the emission peaks at 0.99 eV. Of that relaxation, 0.05 eV is the correction for the cell's size, mostly for the ions' polarisation beyond it. The motion and its forces are only those within the cell. By the forces that set off that motion, the phonons' mean energy is 38 meV, and so the Huang–Rhys factor is 5.7. That makes the band 0.22 eV wide at half its height in the cold, and 0.27 eV at 300 K. The two states' parabolas cross 1.1 eV up, which is the classical barrier to capture without light. Any error in HSE06's gap passes into these energies. Stiff modes rule the phonons' mean energy, so the Huang–Rhys factor is a lower bound. In our tests of an earlier version of this method in GaN, emission peaks were 0.15 to 0.9 eV too low, or 4 to 26% of its gap.", "With the Fermi level less than 0.05 eV above the valence-band top its energy is below zero, so it would form until it had pushed the Fermi level back.", "The level (−1/−2) lies inside r²SCAN's own conduction band, and would leave the gap if it moved with that edge to HSE06's. The charge −1 is stable by only 0.04 eV, which is within this method's error, so it may not be stable at all.", "The chemical potentials rest on energies at 0 K in r²SCAN, by our DFT code, of the elements, the host and any competing phases, each relaxed within its symmetry and searched for lower magnetic states in small cells. Those phases were picked from lists of known and predicted crystals by earlier calculations and learned potentials' estimates, so one may have been missed. Unmeasured cells that seem to be only the host with a little of the guest weren't counted."], "on HSE06": ["Our DFT code then relaxed the perfect cell and five of the defect's structures in HSE06, on the same lattice. The perfect cell's atoms hardly moved. The valence-band top and the gap of 2.27 eV are HSE06's by our DFT code for the crystal's own cell, whose atoms were relaxed likewise, but on a k-mesh and with its symmetry kept. That hardly changed the gap.", "At each structure's end our DFT code searched for a lower electronic state, with the net spin free. The atoms were held in that search, so it can miss a state that is lower only once they have moved. For the states that count it found none more than 0.03 eV lower.", "With r²SCAN, VASP also relaxed the states that are stable or nearly so in a larger supercell, of 96 atoms whose images lie 13.9 Å apart, and corrected them likewise. That changed their energies by −0.05 eV at +2, −0.01 eV at +1, +0.02 eV at 0, −0.05 eV at −1 and −0.07 eV at −2. HSE06 wasn't run in that cell, and its energies at those charges are given the same changes. Any other charge takes the change of the nearest one that was repeated.", "As the Fermi level rises through the gap, the defect's charge goes from +2 to +1, then 0, then −1, then −2. (+2/+1) lies 0.72 eV above the valence-band top and 1.55 eV below the conduction-band bottom. (+1/0) lies 1.09 eV above the valence-band top and 1.18 eV below the conduction-band bottom. (0/−1) lies 2.12 eV above the valence-band top and 0.15 eV below the conduction-band bottom. (−1/−2) lies 2.13 eV above the valence-band top and 0.13 eV below the conduction-band bottom.", "Counting from the valence-band top, the study from r²SCAN's energies, in the same gap, has (+2/+1) at 0.63 eV; (+1/0) at 1.06 eV; (0/−1) at 2.12 eV; (−1/−2) at 2.19 eV.", "At a charge of +2, it has 4 P at 2.37 Å, where In had 4 P at 2.54 Å. At a charge of +1, with one unpaired electron and 68% of the atoms' spin on four P and one As, it has 4 P at 2.45 Å, where In had 4 P at 2.54 Å. At a charge of 0, it has 4 P at 2.52 Å, where In had 4 P at 2.54 Å. At a charge of −1, with one unpaired electron and 58% of the atoms' spin on one As and one P, it has 4 P at 2.44 to 2.86 Å, where In had 4 P at 2.54 Å, and lies 0.5 Å off the site. At a charge of −2, it has 3 P at 2.39 to 2.72 Å, where In had 4 P at 2.54 Å (of which 1 P is now 3.19 Å away), and lies 0.9 Å off the site.", "The defect's own relaxation in HSE06 gained 0.01 eV at +2, 0.00 eV at +1, 0.00 eV at 0, 0.01 eV at −1 and 0.02 eV at −2.", "At a charge of +1 the defect can capture an electron from the conduction-band bottom, which frees 1.18 eV. The atoms then move, by 1.6 amu^½ Å in mass-weighted distance, and give 0.22 eV to phonons, so the emission peaks at 0.96 eV. Of that relaxation, 0.05 eV is the correction for the cell's size, mostly for the ions' polarisation beyond it. The motion and its forces are only those within the cell. By the forces that set off that motion, the phonons' mean energy is 38 meV, and so the Huang–Rhys factor is 5.6. That makes the band 0.21 eV wide at half its height in the cold, and 0.27 eV at 300 K. The two states' parabolas cross 1.1 eV up, which is the classical barrier to capture without light. Any error in HSE06's gap passes into these energies. Stiff modes rule the phonons' mean energy, so the Huang–Rhys factor is a lower bound. This hybrid's light, as it's calculated here, wasn't checked against measurement.", "The charge −1 is stable by only 0.01 eV, which is within this method's error, so it may not be stable at all."], "on DD-RSH-CAM": ["Our DFT code then relaxed the perfect cell and five of the defect's structures in DD-RSH-CAM, on the same lattice. The perfect cell's atoms moved by up to 0.01 Å, which gained 0.00 eV, and the defect's structures were given the same moves beforehand. The valence-band top and the gap of 2.38 eV are DD-RSH-CAM's by our DFT code for the crystal's own cell, whose atoms were relaxed likewise, but on a k-mesh and with its symmetry kept. That hardly changed the gap. DD-RSH-CAM's share of exact exchange falls from 100% at short range to 12% at long range, which is the inverse of the crystal's electronic permittivity, and is half way between at 0.4 Å.", "At each structure's end our DFT code searched for a lower electronic state, with the net spin free. The atoms were held in that search, so it can miss a state that is lower only once they have moved. For the states that count it found none more than 0.03 eV lower.", "With r²SCAN, VASP also relaxed the states that are stable or nearly so in a larger supercell, of 96 atoms whose images lie 13.9 Å apart, and corrected them likewise. That changed their energies by −0.05 eV at +2, −0.01 eV at +1, +0.02 eV at 0, −0.05 eV at −1 and −0.07 eV at −2. DD-RSH-CAM wasn't run in that cell, and its energies at those charges are given the same changes. Any other charge takes the change of the nearest one that was repeated.", "As the Fermi level rises through the gap, the defect's charge goes from +2 to +1, then 0, then −1, then −2. (+2/+1) lies 0.83 eV above the valence-band top and 1.54 eV below the conduction-band bottom. (+1/0) lies 1.19 eV above the valence-band top and 1.18 eV below the conduction-band bottom. (0/−1) lies 2.19 eV above the valence-band top and 0.19 eV below the conduction-band bottom. (−1/−2) lies 2.20 eV above the valence-band top and 0.18 eV below the conduction-band bottom.", "Counting from the valence-band top, the study from r²SCAN's energies, in HSE06's gap of 2.3 eV, has (+2/+1) at 0.63 eV; (+1/0) at 1.06 eV; (0/−1) at 2.12 eV; (−1/−2) at 2.19 eV. That puts (+2/+1) 1.64 eV, (+1/0) 1.21 eV, (0/−1) 0.15 eV and (−1/−2) 0.07 eV below HSE06's conduction-band bottom.", "At a charge of +2, it has 4 P at 2.37 Å, where In had 4 P at 2.54 Å. At a charge of +1, with one unpaired electron and 68% of the atoms' spin on four P and one As, it has 4 P at 2.45 Å, where In had 4 P at 2.54 Å. At a charge of 0, it has 4 P at 2.52 Å, where In had 4 P at 2.54 Å. At a charge of −1, with one unpaired electron and 56% of the atoms' spin on one As and one P, it has 4 P at 2.43 to 2.84 Å, where In had 4 P at 2.54 Å, and lies 0.5 Å off the site. At a charge of −2, it has 3 P at 2.39 to 2.71 Å, where In had 4 P at 2.54 Å (of which 1 P is now 3.16 Å away), and lies 0.9 Å off the site.", "The defect's own relaxation in DD-RSH-CAM gained 0.01 eV at +2, 0.01 eV at +1, 0.01 eV at 0, 0.01 eV at −1 and 0.02 eV at −2.", "At a charge of 0 the defect can capture a hole from the valence-band top, which frees 1.19 eV. The atoms then move, by 1.6 amu^½ Å in mass-weighted distance, and give 0.22 eV to phonons, so the emission peaks at 0.98 eV. Of that relaxation, 0.05 eV is the correction for the cell's size, mostly for the ions' polarisation beyond it. The motion and its forces are only those within the cell. By the forces that set off that motion, the phonons' mean energy is 38 meV, and so the Huang–Rhys factor is 5.7. That makes the band 0.21 eV wide at half its height in the cold, and 0.27 eV at 300 K. The two states' parabolas cross 1.1 eV up, which is the classical barrier to capture without light. Any error in DD-RSH-CAM's gap passes into these energies. Stiff modes rule the phonons' mean energy, so the Huang–Rhys factor is a lower bound. This hybrid's light, as it's calculated here, wasn't checked against measurement.", "The charge −1 is stable by only 0.01 eV, which is within this method's error, so it may not be stable at all."]}, "run_times": ["HSE06 single point, with a search for lower states, in our DFT code, 2 runs (48 atoms): 49 to 66 s each on 8 vCPUs (AMD EPYC).", "HSE06 relaxation, with a search for lower states, in our DFT code, 6 runs (48 atoms): 31 to 409 s each on 8 vCPUs (AMD EPYC, Intel Xeon).", "HSE06 band edges of the host in our DFT code (4 atoms): 3 s on 16 vCPUs (AMD EPYC).", "HSE06 relaxation of the host's own cell in our DFT code (4 atoms): 10 s on 8 vCPUs (Intel Xeon).", "HSE06 band edges of the host in our DFT code (4 atoms): 5 s on 8 vCPUs (AMD EPYC).", "DD-RSH-CAM single point, with a search for lower states, in our DFT code, 2 runs (48 atoms): 85 to 132 s each on 8 vCPUs (AMD EPYC).", "DD-RSH-CAM relaxation, with a search for lower states, in our DFT code, 6 runs (48 atoms): 56 to 448 s each on 8 vCPUs (AMD EPYC, Intel Xeon).", "DD-RSH-CAM band edges of the host in our DFT code (4 atoms): 5 s on 16 vCPUs (AMD EPYC).", "DD-RSH-CAM relaxation of the host's own cell in our DFT code (4 atoms): 28 s on 8 vCPUs (Intel Xeon).", "DD-RSH-CAM band edges of the host in our DFT code (4 atoms): 12 s on 8 vCPUs (Intel Xeon).", "HSE06 single point of a reference in our DFT code, 2 runs (1 to 2 atoms): 15 to 28 s each on 8 vCPUs (AMD EPYC).", "r²SCAN single point, with a search for lower states, in our DFT code, 6 runs (48 atoms): 28 to 123 s each on 8 vCPUs (AMD EPYC, Intel Xeon).", "r²SCAN single point of a reference in our DFT code, 2 runs (1 to 2 atoms): 3 to 5 s each on 8 vCPUs (AMD EPYC).", "G₀W₀ of the host in our DFT code (4 atoms): 6 s on 16 vCPUs (AMD EPYC).", "G₀W₀ of a doped supercell in our DFT code, 3 runs (48 atoms): 39 to 123 s each on 16 vCPUs (AMD EPYC, Intel Xeon)."]}